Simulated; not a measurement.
{"formula": "CrMnB", "space_group": "Fddd", "property": "orbital make-up of the electronic states", "method": {"name": "r²SCAN, with Löwdin's projections of the states", "program": "our DFT code", "known_error": "In our tests on 61 crystals, our DFT code and VASP agreed within 0.05 eV on a centre and 1 point on a share nine times in ten, but another choice of orbitals often changes a share by 10 to 60% of itself, and typically moves a centre by 0.1 eV, or by 0.3 for an early metal's d and 0.7 for a metal's p."}, "notes": ["Our DFT code projects the states on free atoms' orbitals, made orthogonal by Löwdin's method, and our own script averages over energy, so counts and shares are approximate.", "A shell's centre is the mean energy of the middle 80% of its filled states, over all its element's atoms, and its marks are the means around their 10% and 90% points. Its count includes its share of the bonds, so a formally empty shell has one too.", "Energies are from the Fermi level, and states are counted down to −12 eV, or −17 for Cr 3d and B 2p. A shell may have gaps between its marks, so its centre is a mean and needn't be a level. Weight in a distant band can pull a mark far out, and the centre too.", "Densities of states are of both spins, and are converged to about 5%, except beside narrow peaks and in dips. Those at the Fermi level are averaged over about 0.1 eV, so beside a steep edge they take in its tail.", "The rest of the states lies in shells that aren't named, such as most elements' outer s, or in no orbital, as between the atoms. Most metals' empty p shells aren't projected on, so their neighbours' counts and shares take in part of that weight.", "The remaining notes are on the crystal's structure and ground state.", "r²SCAN puts the magnetic metals Cr, Fe and Co too low in energy beside many of their compounds, so one that has been made can seem unstable, most of all where that element is among its competing phases.", "r²SCAN can give a metal moments that are too large, or that the real one lacks, and can choose the wrong order."], "structure": {"origin_choice": 2, "cell": {"a": 4.222, "b": 7.341, "c": 14.458}, "sites": [["Cr", "16g", 0.125, 0.125, 0.0434], ["Mn", "16f", 0.125, 0.457, 0.125], ["B", "16g", 0.125, 0.125, 0.5006]], "relaxed_in": "r²SCAN", "starting_structure": "a calculated one from the Open Quantum Materials Database"}, "values": {"filled_shells": {"Cr 3d": {"electrons_per_atom": 5.2, "centre_eV": -2.25, "lower_mark_eV": -5.2, "upper_mark_eV": -0.5}, "Mn 3d": {"electrons_per_atom": 5.7, "centre_eV": -2.77, "lower_mark_eV": -5.0, "upper_mark_eV": -0.6}, "B 2p": {"electrons_per_atom": 2.7, "centre_eV": -4.48, "lower_mark_eV": -8.1, "upper_mark_eV": -1.9}}, "states_at_the_fermi_level_per_eV_per_atom": 0.77, "mean_states_per_eV_per_atom_in_ranges_from_the_fermi_level": {"−1.5 to 0 eV": 0.8, "−0.3 to 0 eV": 0.83, "0 to 0.3 eV": 0.57, "0 to 1.5 eV": 0.7}, "shares_at_the_fermi_level_percent": {"Cr 3d": 51, "Mn 3d": 39, "B 2p": 4, "the rest": 5}, "states_at_the_fermi_level_per_eV_per_atom_of_its_element": {"Cr 3d": 1.18, "Mn 3d": 0.91, "B 2p": 0.1}}, "ground_state": {"method": "r²SCAN", "program": "our DFT code", "energy_above_hull_meV_per_atom": 59, "magnetic_order": "antiferromagnetic"}, "notes_on_the_results": {"notes": ["Within 1.5 eV of the Fermi level the density of states, per eV and atom and averaged over about 0.1 eV, is highest (1.36) at the upper end of that range. Within 1.5 eV of the Fermi level it is lowest (0.33) at +0.65 eV."]}, "run_times": {"this_property": ["Our DFT code, r²SCAN single point with density of states (12 atoms, 10×10×10 k-mesh, 19×19×19 k-mesh for the density of states, spin-polarised): 4.6 min on 16 vCPUs (AMD EPYC)."]}}